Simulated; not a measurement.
{"formula": "SrCd2ZnF8", "space_group": "P-1", "property": "relaxed structure and formation energy", "method": {"name": "r²SCAN", "program": "dft", "known_error": "On oxides and halides in our tests, it missed measured formation enthalpies by 0.07 eV per atom and volumes by 1% on average. Its competing phases and elements may have used any of our builds. Put on one zero, their energies agreed within 0.13 meV per atom in nine of ten, but about one magnetic run in fifty ended in another state."}, "notes": ["A learned potential took the relaxation's first steps, and DFT finished it. No distortion of lower symmetry was looked for, except any that an order of spins or orbitals brings, so the crystal may be unstable against one.", "The hull is built from a list of measured and predicted phases of these elements, in the same method. Most of those were relaxed by a learned potential and then loosely by DFT, which in a few left the potential's cell as it was.", "A label such as F1 counts that element's sites, in the structure's order.", "The formation energy is relative to fcc Sr (ferromagnetic in r²SCAN, unlike the real metal; the moments lower that metal by about 8 meV per Sr atom), hcp Cd, hcp Zn and F₂ molecules.", "Our list of phases has no other structure of this formula, so none was compared.", "The gap of a halide in r²SCAN is typically 25 to 35% too narrow, by our tests."], "values": {"formation_energy_eV_per_atom": -2.891, "energy_above_hull_meV_per_atom": 65, "cohesive_energy_eV_per_atom": 3.93, "band_gap_eV": 4.25, "gap_is_direct": false, "least_direct_gap_eV": 4.45, "density_g_per_cm3": 5.47, "volume_Å3_per_atom": 13.4, "magnetic_order": "none", "dimensions_of_bonding": 3, "is_polar": false, "nearest_neighbours_Å": {"Zn–F": 1.92, "Cd–F": 2.24, "Sr–F": 2.4}, "neighbours": {"Sr": "8 F at 2.40 to 2.49 Å [SrF₈ cube]", "Cd": "8 F at 2.24 to 2.52 Å [CdF₈ cube]", "Zn": "8 F (2 at 1.92, 2 at 2.17 and 4 at 2.49 to 2.61 Å, the nearest two 180° apart) [distorted ZnF₈ cube]", "F1": "2 Cd at 2.24 and 2.26 Å, 1 Sr at 2.47 Å and 1 Zn at 2.61 Å", "F2": "1 Zn at 1.92 Å, 2 Cd at 2.44 and 2.52 Å and 1 Sr at 2.49 Å", "F3": "2 Zn at 2.17 and 2.49 Å and 2 Cd at 2.30 and 2.34 Å", "F4": "2 Cd at 2.27 and 2.50 Å and 2 Sr at 2.40 and 2.45 Å"}, "shortest_distances_of_other_pairs_Å": {"Cd–Zn": 3.61, "Cd–Cd": 3.62, "Sr–Zn": 3.82, "Sr–Cd": 3.83, "Sr–Sr": 3.87, "Zn–Zn": 3.87}, "lowest_mixture_of_other_formulas": [{"formula": "CdF2", "space_group": "Fm-3m", "share_of_atoms": 0.5, "formation_energy_eV_per_atom": -2.495, "structure_is_from": "the Materials Project"}, {"formula": "SrF2", "space_group": "Fm-3m", "share_of_atoms": 0.25, "formation_energy_eV_per_atom": -4.24, "structure_is_from": "the Materials Project"}, {"formula": "ZnF2", "space_group": "P4_2/mnm", "share_of_atoms": 0.25, "formation_energy_eV_per_atom": -2.591, "structure_is_from": "the Materials Project"}], "energy_above_that_mixture_meV_per_atom": 65}, "structure": {"cell": {"a": 3.87, "b": 5.448, "c": 7.646, "alpha": 86.55, "beta": 89.79, "gamma": 87.78}, "sites": [["Sr", "1a", 0, 0, 0], ["Cd", "2i", 0.4958, 0.4823, 0.2643], ["Zn", "1b", 0, 0, 0.5], ["F", "2i", 0.0178, 0.3065, 0.7493], ["F", "2i", 0.0235, 0.1969, 0.2844], ["F", "2i", 0.463, 0.7666, 0.4823], ["F", "2i", 0.4945, 0.2647, 0.0199]], "relaxed_in": "r²SCAN", "before_relaxation": {"source": "a calculated one from the Alexandria database", "space_group": "P-1", "cell": {"a": 3.937, "b": 5.549, "c": 7.865, "alpha": 86.83, "beta": 89.73, "gamma": 87.77}, "sites": [["Sr", "1a", 0, 0, 0], ["Cd", "2i", 0.491, 0.4786, 0.2646], ["Zn", "1b", 0, 0, 0.5], ["F", "2i", 0.0228, 0.318, 0.7606], ["F", "2i", 0.0315, 0.1841, 0.2862], ["F", "2i", 0.4507, 0.7627, 0.4808], ["F", "2i", 0.4973, 0.2595, 0.0286]]}}, "notes_on_the_results": {"notes": ["Through its 8 F, Sr shares edges with 2 Sr, 8 Cd and 2 Zn. Through its 8 F, Cd shares edges with 4 Sr, 4 Cd and 4 Zn. Through its 8 F, Zn shares edges with 2 Sr, 8 Cd and 2 Zn.", "No moments survive from a start with parallel spins.", "The band gap is indirect, from a point near k = (0.36, 0.03, −0.45) to Γ. The least direct gap lies at Γ. Here k is in the reciprocal axes of the conventional cell."]}, "run_times": {"relaxation_and_ground_state": ["The learned potential PET-MAD, first guess at the structure, which DFT may not use (12 atoms): 10 s on 4 vCPUs (AMD EPYC).", "r²SCAN single point (12 atoms, 60 k-points, spin-polarised): 32 s on 4 vCPUs (Intel Xeon).", "r²SCAN single point (12 atoms, 240 k-points): 5 s on 16 vCPUs (AMD EPYC).", "r²SCAN relaxation (12 atoms, 60 k-points, 6 steps): 16 s on 16 vCPUs (Intel Xeon).", "r²SCAN single point with band energies (12 atoms, 60 k-points, bands at 197 k-points): 7 s on 16 vCPUs (AMD EPYC).", "r²SCAN single point with band energies, 2 runs (12 atoms, 60 k-points): 21 s (bands at 22 k-points) and 23 s (bands at 15 k-points) on 4 vCPUs (Intel Xeon).", "Together these used 13 vCPU-minutes."]}}